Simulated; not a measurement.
{"formula": "MnCN2", "space_group": "R-3m", "property": "magnetic ground state among collinear orders", "method": {"name": "r²SCAN", "program": "dft", "known_error": "On insulators without a U in our tests, it told rightly whether a magnet has a net moment or is an antiferromagnet in 124 of 135, missed measured ordered moments by 0.4 μB on average, and gave an order to 9 of 22 that really have none. Its competing phases and elements may have used one too. Put on one zero, their energies agreed within 0.13 meV per atom in nine of ten, but about one magnetic run in fifty ended in another state."}, "notes": ["The moments are spins alone, and a site's is that within a sphere whose radius is about 0.4 of its atom's shortest bond.", "A real form can lie above another if it is made at high pressure or temperature. DFT can also misrank two forms, as r²SCAN puts rutile above anatase, and hcp Co above bcc."], "caution": "Some of these results are doubtful; see the notes after them.", "structure": {"cell": {"a": 3.325, "c": 14.279}, "sites": [["Mn", "3a", 0, 0, 0], ["C", "3b", 0, 0, 0.5], ["N", "6c", 0, 0, 0.4139]], "relaxed_in": "r²SCAN", "starting_structure": "a measured one from the Crystallography Open Database"}, "values": {"magnetic_order": "antiferromagnetic", "kind_of_order_is_decided_in_this_method": true, "net_moment_μB_per_formula_unit": 0.0, "site_moments_μB": {"Mn": [4.19, -4.19]}, "list_of_orders": [{"order": "the ground state's order (spins opposed in none of the Mn–Mn pairs at 3.34 Å, all at 5.14 Å and none at 5.79 Å)", "energy_meV_per_magnetic_atom": -63}, {"order": "spins opposed in 2/3 of the Mn–Mn pairs at 3.34 Å, 1/3 at 5.14 Å and 2/3 at 5.79 Å", "energy_meV_per_magnetic_atom": -55}, {"order": "spins opposed in 2/3 of the Mn–Mn pairs at 3.34 Å, 2/3 at 5.14 Å and 1/3 at 5.79 Å", "energy_meV_per_magnetic_atom": -51}, {"order": "spins opposed in 2/3 of the Mn–Mn pairs at 3.34 Å, 1/3 at 5.14 Å and 1/3 at 5.79 Å", "energy_meV_per_magnetic_atom": -47}, {"order": "parallel spins", "energy_meV_per_magnetic_atom": 0}]}, "ground_state": {"method": "r²SCAN", "program": "dft", "energy_above_hull_meV_per_atom": 6}, "notes_on_the_results": {"notes": ["By their coarse meshes of k-points, the list's energies can be several meV off.", "The crystal lies 6 meV per atom above another structure of this formula, one from our own calculations in space group P6_3/mmc.", "Spins are parallel out to 3.32 Å, and opposed in all of the Mn–Mn pairs at 5.13 Å and in none at 5.76 Å. The spins form alternating (001) layers, 4.8 Å apart.", "This is the lowest state found from seven collinear starts. The list's distances and energies, per Mn, are from rougher runs with fewer k-points, on the structure relaxed from parallel spins. With the two compared states relaxed and with the full k-points, this state lies 65 meV per Mn below parallel spins. The list leaves out further states, from −41 up.", "Without a U, the gap in r²SCAN of a compound with moments on an open d shell can be several times too narrow."]}}